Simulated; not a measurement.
{"material": "amorphous SiO₂/largely crystalline HfO₂ with an oxide layer of 75% Nb and 25% Al", "family": "dipole layers between amorphous silica and largely crystalline hafnia", "design": {"dopant": "Nb", "codopant": "Al", "share": 25}, "added_cations_1e14_per_cm2": {"Al": 1.81, "Nb": 5.44}, "method": "Learned potentials made this structure. NEP89 quenched the two films, and PET-MAD relaxed them, and then, with every mass set to 25 u, melted the middle of the stack at 5000 K, held it at 3200 K for 4.5 ps, cooled it to 1400 K in 9 ps and then to 100 K, and relaxed it. r²SCAN at 500 eV (PAW, Γ point, dipole correction) then relaxed it for up to 12 steps, towards 0.12 eV/Å. Atoms tagged 0 stayed where the potentials put them, and those tagged 2 moved as one body. The undoped stacks' and crystalline oxides' values were calculated beforehand in the DFT code, with the same PAW files. A threshold shift is the vacuum step of a blank, which is the same stack with a layer of HfO₂, less this stack's.", "check_against_measurements": "This method missed its check: for six elements, differences between mean shifts were 0.32 V off, where 0.25 was allowed and predicting no change gives 0.44. That supports a large change's direction, and not its size. The other quantities are unchecked. Measured with Al alone, in other stacks: +40 mV for each 10¹⁴/cm² (Suarez-Segovia et al., IEEE Electron Device Letters), and +0.12 V for 0.56 nm of its oxide (Zheng et al., IEEE Transactions on Electron Devices, 2022). No measured shift was compared for Nb.", "limits": "There is no silicon channel, gate metal or fixed charge, and the layer was put at the interface by hand. The potentials have no explicit long-range electrostatics. PET-MAD's energies favour large dipoles more than r²SCAN's do, so it probably exaggerates differences between layers. The slab's free faces can set its gap. The melt's height is fixed by an assumed volume for each oxide, which the added thickness mostly repeats.", "note": "This is one small glass. Its step scatters from glass to glass by 0.6 to 1.2 V, depending on the layer, so only the mean of many is a prediction. A state's shares are as the DFT code divides it among the atoms, and another division would give other shares.", "zero_of_the_shifts": "The blank only adds HfO₂ to HfO₂, which should shift nothing, yet its vacuum step lies 0.26 ± 0.05 V from that of the stack with no layer, for an unknown cause. So the zero of these shifts is unsure by about that much, and those from the blank were mostly more negative than the measured ones. This layer's mean shift is negative from the blank and positive from the stack with no layer, so the calculation doesn't show which way it moves a threshold.", "threshold_shift_of_all_cells_V": {"mean": -0.023, "standard_error": 0.067, "cells": 127, "mean_from_the_stack_with_no_layer": 0.238}, "r2SCAN": {"vacuum_step_hafnia_less_silica_eV": -1.294, "slab_gap_eV": 3.445, "highest_filled_state_shares": {"O": 0.95, "Si": 0.01, "Hf": 0.0, "Nb": 0.01, "Al": 0.04}, "lowest_empty_state_shares": {"O": 0.32, "Si": 0.0, "Hf": 0.06, "Nb": 0.62, "Al": 0.0}, "threshold_shift_V": -0.256, "largest_force_left_eV_per_angstrom": 0.097, "dopants": {"Al": {"effective_coordination_number": 3.89, "oxygen_bond_angstrom": 1.756, "share_of_its_oxygens_on_Si": 0.29, "share_of_its_oxygens_on_Hf": 0.29}, "Nb": {"effective_coordination_number": 4.35, "oxygen_bond_angstrom": 1.882, "share_of_its_oxygens_on_Si": 0.24, "share_of_its_oxygens_on_Hf": 0.52}}, "Si_O_Si_bridges": 44, "oxygens_on_one_Si": 8, "O_O_bonds": 0}, "structure_from_the_learned_potentials": {"cell_angstrom": [10.5, 10.5, 30.0], "elements": "O O Si O O O O O O O Si O O O Si Si O O Si Si O O Si Si O O Si O Si Si O Si Si Si Si Si O Si Si O Si O Si O O O O O Si O O O O O O Si O O O O O O O Si O O Si O O O O O Hf O O Hf O O O O O Hf Hf Hf O Hf O O O O Hf O O O Hf O O Hf Hf O O O O O O O Hf O O O Hf Hf Hf O O O O O O O O Hf O O O Hf Hf Hf O Hf O Hf O O Hf O O O O Hf Hf Hf O O O O O O O Nb O O Al O Nb O Nb O O O Nb Nb O O O O O O Al Nb", "tags": "01011101001011010000100101111100011100000000010100001111011111011111100021121221221111222221221111221121121221112112212122112112122221121122122111111111111111111111111111", "positions_angstrom": [[8.918, 8.432, 8.658], [3.444, 0.023, 12.606], [9.775, 1.052, 7.424], [8.022, 10.148, 10.414], [9.753, 8.104, 11.086], [5.674, 0.525, 11.321], [4.837, 8.443, 8.255], [7.452, 5.067, 14.567], [6.283, 1.078, 8.871], [0.777, 1.049, 6.836], [6.452, 7.85, 12.138], [5.702, 6.305, 5.827], [0.994, 9.879, 10.558], [4.773, 6.622, 10.204], [7.134, 6.383, 6.699], [4.008, 3.418, 13.795], [3.78, 4.45, 5.572], [2.109, 9.531, 5.712], [1.842, 8.138, 6.553], [5.511, 2.351, 8.226], [1.146, 8.628, 12.89], [2.535, 3.349, 7.526], [4.111, 5.93, 6.223], [7.684, 3.79, 10.639], [6.579, 3.515, 8.003], [5.021, 5.477, 17.201], [0.672, 0.966, 10.183], [3.667, 5.159, 11.85], [0.827, 8.387, 11.315], [8.494, 8.609, 10.195], [4.159, 5.885, 7.847], [8.142, 3.76, 7.725], [2.794, 3.078, 9.095], [1.12, 2.98, 12.588], [2.169, 5.379, 11.145], [7.143, 3.785, 13.619], [8.94, 2.442, 7.124], [2.239, 0.499, 6.41], [9.228, 8.556, 7.067], [8.087, 7.658, 6.298], [5.133, 6.892, 8.69], [8.111, 5.044, 6.7], [3.501, 2.99, 6.261], [4.367, 2.756, 9.294], [4.866, 2.257, 6.751], [0.465, 1.867, 11.562], [2.849, 6.98, 5.904], [6.204, 4.501, 10.555], [3.508, 9.333, 8.585], [3.264, 0.193, 7.691], [6.653, 6.576, 8.242], [2.259, 8.384, 8.122], [7.225, 7.743, 10.692], [1.104, 4.529, 12.062], [0.357, 2.837, 14.005], [4.459, 9.978, 11.482], [0.204, 7.961, 6.61], [2.302, 4.467, 9.8], [7.63, 2.185, 10.712], [6.02, 6.314, 12.484], [5.016, 8.586, 12.004], [2.758, 2.694, 12.906], [8.663, 4.085, 9.236], [6.922, 0.812, 10.333], [3.625, 9.771, 10.118], [8.043, 4.054, 12.243], [5.191, 5.527, 11.331], [1.94, 1.778, 9.563], [7.494, 2.525, 14.563], [9.102, 10.183, 6.815], [2.8, 1.732, 5.479], [9.939, 0.973, 9.044], [10.406, 7.927, 24.094], [5.132, 10.33, 20.799], [8.682, 2.584, 19.937], [6.905, 2.679, 24.097], [1.903, 5.742, 17.11], [1.658, 3.972, 24.469], [3.405, 1.204, 22.707], [1.644, 10.394, 20.842], [10.404, 9.179, 22.511], [3.405, 2.678, 24.095], [5.3, 0.881, 18.91], [10.468, 9.038, 20.366], [1.031, 2.146, 17.21], [1.62, 6.219, 19.159], [8.656, 1.534, 24.521], [3.405, 6.455, 22.709], [6.906, 6.454, 22.709], [8.654, 9.222, 24.469], [8.656, 5.342, 22.996], [8.682, 10.345, 20.848], [10.406, 6.456, 22.705], [1.654, 1.532, 24.519], [3.235, 8.817, 17.028], [3.465, 1.785, 18.908], [6.684, 10.459, 15.498], [10.408, 3.779, 20.469], [3.406, 7.928, 24.096], [5.155, 1.532, 24.52], [3.809, 10.114, 15.608], [1.75, 7.779, 20.565], [10.405, 1.205, 22.708], [3.762, 7.404, 15.654], [3.379, 4.849, 19.154], [5.156, 6.782, 24.521], [3.471, 3.399, 20.392], [6.904, 9.178, 22.512], [10.404, 3.929, 22.514], [6.998, 4.948, 18.975], [6.875, 8.856, 20.44], [8.507, 0.954, 18.763], [6.907, 7.927, 24.096], [2.157, 9.652, 18.561], [3.427, 7.35, 18.592], [5.151, 3.973, 24.469], [8.652, 3.974, 24.471], [1.473, 2.546, 20.26], [6.906, 1.205, 22.709], [6.638, 1.829, 17.688], [8.658, 6.782, 24.521], [5.155, 0.092, 22.996], [8.692, 7.802, 20.673], [1.55, 5.052, 20.902], [3.405, 3.928, 22.511], [1.578, 1.018, 18.878], [6.956, 3.724, 20.453], [1.654, 0.092, 22.994], [5.229, 4.977, 20.884], [5.155, 5.342, 22.997], [5.155, 9.222, 24.469], [8.654, 0.093, 22.996], [6.905, 3.927, 22.513], [7.055, 10.162, 18.923], [3.408, 8.939, 20.235], [1.653, 9.223, 24.467], [10.372, 7.477, 18.959], [8.673, 5.084, 20.892], [3.406, 9.177, 22.512], [10.406, 2.678, 24.097], [5.209, 6.149, 19.167], [1.654, 5.342, 22.997], [1.654, 6.782, 24.521], [8.921, 1.452, 16.673], [10.132, 7.001, 14.743], [5.065, 7.74, 20.556], [1.671, 6.961, 10.956], [3.406, 4.665, 14.608], [10.242, 0.03, 18.829], [8.689, 6.394, 19.261], [9.306, 9.658, 14.835], [9.721, 4.183, 16.078], [7.562, 9.216, 14.764], [10.359, 4.995, 18.963], [3.504, 5.696, 16.21], [5.511, 3.696, 13.193], [8.613, 6.187, 15.557], [1.326, 0.419, 14.645], [7.357, 8.658, 13.14], [4.559, 9.648, 18.341], [10.309, 2.55, 15.846], [3.099, 0.669, 14.332], [1.358, 8.716, 16.187], [8.719, 6.207, 17.38], [4.162, 2.194, 14.869], [6.967, 7.362, 18.988], [5.4, 2.483, 20.301], [7.541, 7.642, 15.572], [7.199, 1.501, 15.978], [0.383, 8.793, 14.649]]}, "structure_after_r2SCAN": {"cell_angstrom": [10.5, 10.5, 30.0], "elements": "O O Si O O O O O O O Si O O O Si Si O O Si Si O O Si Si O O Si O Si Si O Si Si Si Si Si O Si Si O Si O Si O O O O O Si O O O O O O Si O O O O O O O Si O O Si O O O O O Hf O O Hf O O O O O Hf Hf Hf O Hf O O O O Hf O O O Hf O O Hf Hf O O O O O O O Hf O O O Hf Hf Hf O O O O O O O O Hf O O O Hf Hf Hf O Hf O Hf O O Hf O O O O Hf Hf Hf O O O O O O O Nb O O Al O Nb O Nb O O O Nb Nb O O O O O O Al Nb", "tags": "01011101001011010000100101111100011100000000010100001111011111011111100021121221221111222221221111221121121221112112212122112112122221121122122111111111111111111111111111", "positions_angstrom": [[8.918, 8.432, 8.658], [3.473, 0.04, 12.594], [9.775, 1.052, 7.424], [8.037, 10.163, 10.41], [9.766, 8.117, 11.077], [5.694, 0.53, 11.319], [4.837, 8.443, 8.255], [7.452, 5.213, 14.479], [6.283, 1.078, 8.871], [0.777, 1.049, 6.836], [6.464, 7.859, 12.125], [5.702, 6.305, 5.827], [1.004, 9.886, 10.51], [4.766, 6.634, 10.201], [7.134, 6.383, 6.699], [4.019, 3.494, 13.707], [3.78, 4.45, 5.572], [2.109, 9.531, 5.712], [1.842, 8.138, 6.553], [5.511, 2.351, 8.226], [1.189, 8.669, 12.835], [2.535, 3.349, 7.526], [4.111, 5.93, 6.223], [7.686, 3.81, 10.622], [6.579, 3.515, 8.003], [5.117, 5.58, 17.041], [0.679, 0.97, 10.163], [3.673, 5.15, 11.817], [0.843, 8.401, 11.278], [8.502, 8.621, 10.193], [4.159, 5.885, 7.847], [8.142, 3.76, 7.725], [2.794, 3.078, 9.095], [1.147, 3.004, 12.526], [2.176, 5.397, 11.111], [7.171, 3.899, 13.573], [8.94, 2.442, 7.124], [2.239, 0.499, 6.41], [9.228, 8.556, 7.067], [8.087, 7.658, 6.298], [5.133, 6.892, 8.69], [8.111, 5.044, 6.7], [3.501, 2.99, 6.261], [4.367, 2.756, 9.294], [4.866, 2.257, 6.751], [0.471, 1.88, 11.534], [2.849, 6.98, 5.904], [6.201, 4.509, 10.523], [3.508, 9.333, 8.585], [3.264, 0.193, 7.691], [6.653, 6.576, 8.242], [2.259, 8.384, 8.122], [7.233, 7.753, 10.678], [1.106, 4.556, 12.022], [0.412, 2.873, 13.946], [4.478, 9.985, 11.471], [0.204, 7.961, 6.61], [2.303, 4.472, 9.778], [7.627, 2.205, 10.719], [6.024, 6.325, 12.456], [5.029, 8.592, 11.993], [2.79, 2.723, 12.814], [8.663, 4.085, 9.236], [6.935, 0.827, 10.332], [3.632, 9.776, 10.115], [8.073, 4.129, 12.196], [5.199, 5.53, 11.311], [1.949, 1.776, 9.547], [7.573, 2.662, 14.523], [9.102, 10.183, 6.815], [2.8, 1.732, 5.479], [9.939, 0.973, 9.044], [10.5, 7.972, 23.949], [5.22, 10.383, 20.668], [8.762, 2.656, 19.812], [7.0, 2.724, 23.951], [1.962, 5.852, 16.984], [1.753, 4.017, 24.323], [3.5, 1.249, 22.562], [1.744, 10.447, 20.703], [10.498, 9.223, 22.365], [3.5, 2.722, 23.949], [5.355, 0.948, 18.798], [10.575, 9.094, 20.215], [1.068, 2.24, 17.104], [1.704, 6.272, 19.027], [8.75, 1.578, 24.376], [3.5, 6.5, 22.564], [7.001, 6.499, 22.563], [8.749, 9.267, 24.323], [8.75, 5.386, 22.85], [8.761, 10.412, 20.696], [10.501, 6.501, 22.56], [1.749, 1.576, 24.374], [3.277, 8.858, 16.916], [3.532, 1.864, 18.753], [6.701, 10.61, 15.351], [10.486, 3.824, 20.334], [3.5, 7.973, 23.95], [5.25, 1.576, 24.375], [3.837, 10.233, 15.571], [1.84, 7.823, 20.432], [10.5, 1.25, 22.563], [3.796, 7.48, 15.504], [3.475, 4.897, 18.982], [5.251, 6.826, 24.375], [3.527, 3.468, 20.24], [6.999, 9.222, 22.367], [10.499, 3.974, 22.369], [7.088, 5.013, 18.834], [6.954, 8.91, 20.296], [8.579, 1.002, 18.68], [7.002, 7.972, 23.95], [2.198, 9.696, 18.441], [3.511, 7.41, 18.465], [5.246, 4.017, 24.324], [8.747, 4.019, 24.325], [1.536, 2.585, 20.119], [7.0, 1.25, 22.563], [6.677, 1.927, 17.605], [8.752, 6.826, 24.376], [5.25, 0.136, 22.85], [8.784, 7.866, 20.543], [1.669, 5.072, 20.753], [3.5, 3.973, 22.365], [1.658, 1.081, 18.733], [7.024, 3.776, 20.305], [1.749, 0.137, 22.848], [5.313, 5.039, 20.732], [5.25, 5.387, 22.851], [5.249, 9.267, 24.324], [8.749, 0.138, 22.85], [7.0, 3.972, 22.367], [7.116, 10.219, 18.783], [3.496, 8.998, 20.097], [1.748, 9.267, 24.321], [10.458, 7.549, 18.826], [8.752, 5.141, 20.752], [3.5, 9.221, 22.366], [10.5, 2.723, 23.951], [5.308, 6.21, 19.012], [1.749, 5.387, 22.851], [1.749, 6.826, 24.375], [8.954, 1.536, 16.613], [10.099, 7.148, 14.627], [5.156, 7.794, 20.405], [1.683, 6.972, 10.914], [3.401, 4.747, 14.493], [10.321, 0.106, 18.706], [8.78, 6.456, 19.145], [9.325, 9.794, 14.756], [9.74, 4.277, 15.948], [7.592, 9.324, 14.707], [10.453, 5.06, 18.846], [3.566, 5.779, 16.088], [5.542, 3.754, 13.138], [8.616, 6.338, 15.464], [1.35, 0.457, 14.557], [7.38, 8.654, 13.126], [4.593, 9.717, 18.241], [10.32, 2.642, 15.762], [3.123, 0.758, 14.278], [1.388, 8.78, 16.098], [8.83, 6.265, 17.274], [4.155, 2.303, 14.818], [7.065, 7.436, 18.847], [5.462, 2.541, 20.185], [7.567, 7.803, 15.612], [7.245, 1.615, 15.908], [0.407, 8.928, 14.573]]}, "run_times": ["melt and quench of 2 cells with the learned potential PET-MAD, 64 runs (170 atoms): 2,141 to 6,332 s each on 4 vCPUs (AMD EPYC, Intel Xeon).", "r²SCAN relaxation, 128 runs (170 atoms): 119 to 1,205 s each on 16 vCPUs (AMD EPYC, Intel Xeon).", "HSE06 single point, 4 runs (170 atoms): 407 to 812 s each on 16 vCPUs (AMD EPYC)."]}